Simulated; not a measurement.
{"series": "Scattering at Cu2Al3(11-20), with roughness on the atoms' scale", "what_changes": "the roughness", "about": "These values are gathered from the members' own records, and the series may have further members that aren't given here. A pair of members is compared in the methods that have both. The methods disagree on it if two put it in opposite orders, each by more than any stated margin, and it's otherwise too close to tell if one is within that margin. Signs are counted likewise. A percentage is null where the mean size is within the margin. Agreement between methods doesn't show that they're right.", "quantities": [{"quantity": "drift_lost", "methods_and_checks": ["Plane-wave PAW DFT in the DFT code gave the probabilities with which the face reflects each Bloch state at the Fermi level of a half-infinite crystal into each other one. Boltzmann's equation then gave what that costs a current along the face, with the crystal's own band velocities and one mean free path for all states. Nothing is fitted. Structures were relaxed in r²SCAN (with rVV10 under a sheet), in cells about 1 nm wide, but for steps and ordered layers. A learned potential first relaxed any defects and roughness, and annealed or melted any cover that was laid at random, which may have ordered. All methods share those structures. Faces and their endings were chosen by their geometry, and not by their energies. drift_lost is 0 for a face that keeps every electron's velocity along it, and 1 for a diffuse one, and it passes 1 where electrons are turned back. One minus it is the specularity that gives a thick film the same resistivity under Fuchs' boundary condition on this crystal's own Fermi surface. That isn't the one that the free-electron formula would fit, nor the share that keeps its wavevector. The added resistivity times the thickness is for one such face on a film that is much thicker than the mean free path, and doesn't depend on that path. Both are means over the current's directions in the face, unless one is named. A point defect's cross-section is the rise in drift_lost over the flat bare face's, times the area for each defect. The atoms are frozen. Left out are roughness on scales beyond the cell, any conduction by surface states or by a covering layer itself, collisions while an electron lingers at the face, and a thin film's own quantised bands. This method missed its lab check. The main method differed from 14 measured rises in resistivity of thin single-crystal films, of 6 elemental metals, by a factor of 1.8 on average (all too low), with a guessed roughness or cover and the other face diffuse. In the one magnet it was over fourfold too low. It differed from 12 measured effects of covering or roughening a face by a factor of 2.0 on average, and on differences between one metal's covers did hardly better than predicting none. Nearly all of those measurements are from one laboratory. No compound has a firm check. Earlier calculations of scattering at faces missed too. For adsorbates in eight small cells, a cutoff of 570 eV, a thicker slab and a denser self-consistent mesh each moved drift_lost by at most 1.5%, four times the summed k-points by at most 3% (but one bare face's by 7%), and a deeper and finer relaxation by at most 6%. Cells 1.5 times as wide moved it by at most 3% for four rough faces and by +13% for an oxidised one, and raised four lone adsorbates' cross-sections by 0 to 23%. A smearing of 0.2 eV can itself change a face's reflections. Quantum wave packets, in tight-binding models fitted to DFT, were run on wide unrelaxed films 4 to 10 nm thick, with a lifetime of 15 fs. Their rise over the bulk's resistivity was the following multiple of this model's for the same finite film: 1.07 to 1.4 for rough Cu(111) and Cu(100), 1.4 to 1.6 for rough Rh(111), 1.6 to 2.4 for rough Mo(100), 0.8 to 0.9 for flat Cu(111), 1.2 to 1.3 for flat Rh(111), and 1.6 to 1.9 for flat Mo(100). On flat Cu(100) they gave a rise of 2 to 4%, where this model gives under 0.5%."], "members": [{"member": "flat and bare", "r²SCAN": 0.306, "PBEsol": 0.276, "LAK": 0.323}, {"member": "half of a further layer, on random sites", "note": "A whole layer of the conductor is 2.05 Å thick. Its own record has a doubt.", "r²SCAN": 0.734, "PBEsol": 0.721, "LAK": 0.728}, {"member": "half of a further layer, as a strip between two straight steps", "note": "A whole layer of the conductor is 2.05 Å thick. Its steps are about 14.2 Å apart.", "r²SCAN": 0.619, "PBEsol": 0.594, "LAK": 0.62}], "agreement": {"margin": 0.02, "all methods": {"on_each_member's_sign": {"agree": 3, "disagree": 0}, "on_each_pair's_order": {"agree": 3, "disagree": 0}}, "PBEsol against r²SCAN": {"on_each_member's_sign": {"agree": 3, "disagree": 0}, "on_each_pair's_order": {"agree": 3, "disagree": 0}, "mean_difference": -0.0227, "mean_absolute_difference_as_percent_of_the_mean_size": 4.1, "mean_absolute_difference_in_changes_between_members_as_percent_of_their_mean_size": 4.0}, "LAK against r²SCAN": {"on_each_member's_sign": {"agree": 3, "disagree": 0}, "on_each_pair's_order": {"agree": 3, "disagree": 0}, "mean_difference": 0.004, "mean_absolute_difference_as_percent_of_the_mean_size": 1.4, "mean_absolute_difference_in_changes_between_members_as_percent_of_their_mean_size": 5.4}}}]}